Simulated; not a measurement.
{"formula": "KPtF6", "space_group": "R-3", "property": "plasma frequency and Fermi velocity", "method": {"name": "r²SCAN", "program": "The DFT code and BoltzTraP2 26.3.1", "known_error": "In our tests on 28 metals, its plasma frequencies missed the measured ones by 13% in the median and were mostly too high, most of all in the magnets Fe and FeSn, at 1.7 and 2.6 times the measured."}, "notes": ["BoltzTraP2 interpolated the bands from 926 irreducible k-points. The sums over the Fermi surface are at 300 K, without spin–orbit coupling. The plasma frequency is Drude's, unscreened. All electrons are taken to have one mean free path λ, which isn't calculated. Correlations that make electrons heavier are left out.", "These are the figures of the magnetic order that is given, and can change much with that order.", "The remaining notes are on the crystal's structure and ground state.", "The ground state's two gaps alone don't show whether spin–orbit coupling has inverted the bands.", "Without a U, r²SCAN can turn an insulating oxide or halide with moments into a metal.", "The magnetic orders were compared without spin–orbit coupling, which is strong on Pt, and can change which is lowest.", "r²SCAN can give a metal moments that are too large, or that the real one lacks, and can choose the wrong order."], "caution": "The crystal's structure or ground state is in some doubt; see the notes after the results.", "structure": {"cell": {"a": 7.391, "c": 7.287}, "sites": [["K", "3a", 0, 0, 0], ["Pt", "3b", 0, 0, 0.5], ["F", "18f", 0.0599, 0.2301, 0.6545]], "relaxed_in": "r²SCAN", "starting_structure": "a calculated one from the Materials Cloud three-dimensional crystals database, as copied in the data set Massive Atomic Diversity"}, "values": {"plasma_frequency_eV": 0.75, "rms_fermi_velocity_1e5_m_per_s": 0.69, "resistivity_times_mean_free_path_1e-16_ohm_m2": 64.4, "lowest_plasma_frequency_eV": 0.6, "highest_plasma_frequency_eV": 0.81, "resistivity_times_mean_free_path_along_best_axis_1e-16_ohm_m2": 55.4, "resistivity_times_mean_free_path_along_worst_axis_1e-16_ohm_m2": 95.4, "spin_polarisation_of_current_percent": -100}, "ground_state": {"method": "r²SCAN", "program": "dft", "energy_above_hull_meV_per_atom": 0, "magnetic_order": "ferromagnetic", "kind_of_order_is_decided_in_this_method": false}, "notes_on_the_results": {"notes": ["The plasma frequency is 0.81 eV in the ab plane and 0.60 along c, with a root mean square of 0.75.", "The resistivity times λ is 55.4 × 10⁻¹⁶ Ω m² in the ab plane and 95.4 along c, with a harmonic mean of 64.4.", "The mean plasma frequency is 0.00 eV for the majority spin and 0.75 eV for the minority spin, which add in squares. In these sums the two spins have 0.00 and 0.65 states per eV and atom. With one relaxation time, the current's spin polarisation is 100%, in favour of the minority spin.", "The remaining notes are on the crystal's structure and ground state.", "The magnetic order is undecided, since the lowest states are too close to rank with confidence.", "The Pt ions lie on a symmetry axis and, by a rough count from the net moment, may have their d level partly filled. Uniform strains that split it led to no clearly lower state, but no run started from a Jahn–Teller distortion that alternates from ion to ion. So r²SCAN could have missed a gap that needs such a distortion, or an order of the orbitals or charges."]}, "run_times": {"this_property": ["r²SCAN single point with band energies, 5 runs (8 atoms, 896 k-points, spin-polarised): from 14 s (bands at 120 k-points) to 38 s (bands at 926 k-points) on 16 vCPUs (AMD EPYC), summing to 1.7 min.", "BoltzTraP2, band interpolation and Boltzmann transport, 3 runs (8 atoms, 5 bands): from 4 s (120 irreducible k-points) to 5 s (926 irreducible k-points) on 4 vCPUs (AMD EPYC), summing to 14 s.", "Together these used 29 vCPU-minutes."]}}